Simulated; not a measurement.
{"formula": "Pb8Zr5Ti3O24", "space_group": "Pm", "property": "elastic stiffness", "method": {"name": "r²SCAN, from the stresses under small strains with the atoms relaxed, at 0 K", "program": "dft", "known_error": "In our tests of r²SCAN on semiconductors and insulators without moments, the bulk modulus was typically 6% from the measured one (167 crystals), and the shear modulus 4%, mostly too high (57)."}, "notes": ["The values leave out spin–orbit coupling.", "The remaining notes are on the crystal's structure and ground state.", "The gap in r²SCAN is typically 20 to 30% too narrow, by our tests.", "With spin–orbit coupling a gap in r²SCAN is usually too narrow, so it needn't be nearer the real one than the gap without."], "caution": "Some of these results are doubtful; see the notes after them.", "values": {"bulk_modulus_GPa": null, "shear_modulus_GPa": null, "young_modulus_GPa": null, "poisson_ratio": null, "elastically_stable": null, "elastic_constants_GPa": null, "density_g_per_cm3": 7.85}, "structure": {"cell": {"a": 8.186, "b": 8.097, "c": 8.428, "beta": 91}, "sites": [["Pb", "2c", 0, 0.2483, 0], ["Pb", "2c", 0.035, 0.2499, 0.53], ["Pb", "2c", 0.487, 0.251, 0.5117], ["Pb", "2c", 0.5142, 0.2606, 0.0222], ["Zr", "1a", 0.2794, 0, 0.2342], ["Zr", "1a", 0.7714, 0, 0.7322], ["Zr", "1a", 0.7816, 0, 0.2421], ["Zr", "1b", 0.7731, 0.5, 0.7322], ["Zr", "1b", 0.7842, 0.5, 0.2432], ["Ti", "1a", 0.2805, 0, 0.7485], ["Ti", "1b", 0.2737, 0.5, 0.2426], ["Ti", "1b", 0.2797, 0.5, 0.7532], ["O", "1a", 0.0356, 0, 0.2171], ["O", "1a", 0.0538, 0, 0.6993], ["O", "1a", 0.2778, 0, 0.9596], ["O", "1a", 0.3065, 0, 0.4713], ["O", "1a", 0.5244, 0, 0.7214], ["O", "1a", 0.5343, 0, 0.1887], ["O", "1a", 0.7831, 0, 0.4779], ["O", "1a", 0.8152, 0, 0.9694], ["O", "1b", 0.0485, 0.5, 0.2211], ["O", "1b", 0.0538, 0.5, 0.7019], ["O", "1b", 0.2849, 0.5, 0.9615], ["O", "1b", 0.3024, 0.5, 0.4564], ["O", "1b", 0.5241, 0.5, 0.7171], ["O", "1b", 0.533, 0.5, 0.1964], ["O", "1b", 0.7887, 0.5, 0.4784], ["O", "1b", 0.8102, 0.5, 0.9712], ["O", "2c", 0.2869, 0.2515, 0.7074], ["O", "2c", 0.302, 0.2596, 0.2118], ["O", "2c", 0.7871, 0.2508, 0.196], ["O", "2c", 0.8184, 0.2501, 0.7211]], "relaxed_in": "r²SCAN", "starting_structure": "a calculated one from the Open Quantum Materials Database"}, "ground_state": {"method": "r²SCAN", "program": "dft", "energy_above_hull_meV_per_atom": 35, "magnetic_order": "none"}, "notes_on_the_results": {"notes": ["A strain of about 1% moves atoms by up to 0.43 Å, too far for the stresses to be taken as linear in it, so there are no reliable elastic constants. The crystal is very soft along that motion, or unstable. Atoms of the site O19, counting that element's sites in the structure's order, move furthest, one of them roughly along [101], under the strain ε₂ = −1%, ε₄ = +1.5% (x along a and y in the plane of a and b).", "A linear fit to the stresses all the same gives, in GPa, C₁₁ = 163, C₁₂ = 87.6, C₁₃ = 95.7, C₂₂ = 133, C₂₃ = 72.5, C₃₃ = 123, C₄₄ = 20.2, C₅₅ = 64.7, C₆₆ = 62.4, C₁₅ = 22.5, C₂₅ = 1.8, C₃₅ = 14.3, C₄₆ = 30.1 (atoms relaxed under strains of about 1%, x along a and y in the plane of a and b). Hill's mean of those gives a bulk modulus of 101 GPa and a shear modulus of 27.8 GPa. These numbers may be far off, and don't count as results.", "The remaining notes are on the crystal's structure and ground state.", "The ground state's band edges weren't searched for again with spin–orbit coupling, so its gap with that may be too wide."]}, "run_times": {"this_property": ["r²SCAN relaxation in a fixed cell for the elastic constants, 8 runs (40 atoms, 36 k-points): from 53 s (6 steps) to 2.7 min (9 steps) on 16 vCPUs (AMD EPYC), summing to 14 min."]}}